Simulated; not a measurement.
{"formula": "HfV2Fe9", "space_group": "R-3m", "property": "magnetic ground state among collinear orders", "method": {"name": "r²SCAN", "program": "dft", "known_error": "On metals of V to Ni other than oxides and halides in our tests, it told rightly whether a magnet has a net moment or is an antiferromagnet in 82 of 96, made strong magnets' net moments 14% too large on average, and gave moments to 13 of 22 that have no magnetic order. Its competing phases and elements may have used any of our builds. Put on one zero, their energies agreed within 0.13 meV per atom in nine of ten, but about one magnetic run in fifty ended in another state."}, "notes": ["The moments are spins alone, and a site's is that within a sphere whose radius is about 0.4 of its atom's shortest bond.", "A label such as Fe1 counts that element's sites, in the structure's order.", "The values with spin–orbit coupling rest on a further run, with no atom moved and the spins started along c. All the others leave it out.", "Moments that are too large can reverse the polarisation's sign, as they do in iron.", "r²SCAN puts the magnetic metals Cr, Fe and Co too low in energy beside many of their compounds, so one that has been made can seem unstable, most of all where that element is among its competing phases.", "In our tests r²SCAN made most magnetic metals' net moments too large, a few by over half. A weak moment can be several times too large, and even a large one may not be real."], "caution": "Some of these results are doubtful; see the notes after them.", "values": {"magnetic_order": "ferrimagnetic", "kind_of_order_is_decided_in_this_method": true, "net_moment_μB_per_formula_unit": 16.05, "magnetisation_T": 1.18, "site_moments_μB": {"Hf": -0.4, "V": -2.28, "Fe1": 2.31, "Fe2": 2.61, "Fe3": 2.59}, "spin_polarisation_at_fermi_level_percent": -31, "with_spin_orbit": {"sizes_of_spin_moments_μB": {"Hf": 0.4, "V": 2.28, "Fe": {"from": 2.31, "to": 2.61}}, "net_spin_moment_μB_per_formula_unit": 16.01}, "without_it_on_the_same_k_points": {"sizes_of_spin_moments_μB": {"Hf": 0.4, "V": 2.28, "Fe": {"from": 2.31, "to": 2.61}}, "net_spin_moment_μB_per_formula_unit": 16.02}, "list_of_orders": [{"order": "the ground state's order (spins opposed in none of the Fe1–Fe3 pairs at 2.35 Å, none of the Fe2–Fe3 pairs at 2.43 Å, none at 2.46 Å and all of the Fe3–V pairs at 2.77 Å)", "energy_meV_per_magnetic_atom": 0}, {"order": "spins opposed in half of the Fe1–Fe3 pairs at 2.35 Å, none of the Fe2–Fe3 pairs at 2.43 Å, none at 2.46 Å and all of the Fe3–V pairs at 2.77 Å", "energy_meV_per_magnetic_atom": 73}, {"order": "spins opposed in all of the Fe1–Fe3 pairs at 2.35 Å, none of the Fe2–Fe3 pairs at 2.43 Å, none at 2.46 Å and all of the Fe3–V pairs at 2.77 Å", "energy_meV_per_magnetic_atom": 109}]}, "structure": {"cell": {"a": 4.844, "c": 23.366}, "sites": [["Hf", "3a", 0, 0, 0], ["V", "6c", 0, 0, 0.143], ["Fe", "3b", 0, 0, 0.5], ["Fe", "6c", 0, 0, 0.3329], ["Fe", "18h", 0.1659, 0.8341, 0.2475]], "relaxed_in": "r²SCAN", "starting_structure": "a calculated one from the Alexandria database"}, "ground_state": {"method": "r²SCAN", "program": "dft", "energy_above_hull_meV_per_atom": 119}, "notes_on_the_results": {"notes": ["By their coarse meshes of k-points, the list's energies can be several meV off.", "The polarisation is averaged over about 0.1 eV, and is negative since it favours the minority spin.", "Spins are parallel out to 2.46 Å, and opposed in all of the Fe3–V pairs at 2.77 Å and in none of the Fe2–Fe2 pairs at 2.80 Å.", "This is the lowest state found from 85 collinear starts. The list's distances and energies, per V or Fe atom, are from rougher runs with fewer k-points, on the structure relaxed from parallel spins. Some spins of a parallel start turned over by themselves, so there is no relaxed parallel state to compare with. The list leaves out further states, from +128 up."]}}